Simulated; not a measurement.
{"formula": "ZnB12O14(OH)10", "space_group": "P2_1/c", "property": "relaxed structure and ground state", "method": {"name": "r²SCAN+rVV10", "program": "dft", "in_general": "The crystal is relaxed with density functional theory in a plane-wave PAW code, using r²SCAN+rVV10, with spin. That is r²SCAN, a meta-GGA functional, with the nonlocal rVV10 term for dispersion forces. DFT starts from a learned potential's guess (PET-MAD or PET-OMat) where that lies near the starting structure, and from the starting structure too where the guess goes far. A few collinear magnetic orders are tried wherever a moment survives, and the relaxation keeps the starting symmetry unless such an order lowers it. All this is at 0 K, for perfectly ordered crystals, without zero-point energy, spin–orbit coupling or a Hubbard U."}, "values": {"volume_Å3_per_atom": 8.7, "density_g_per_cm3": 2.39, "formation_energy_eV_per_atom": -2.094, "cohesive_energy_eV_per_atom": 5.69, "band_gap_eV": 6.39, "least_direct_gap_eV": 6.39, "magnetic_order": "none"}, "structure": {"cell": {"a": 11.416, "b": 8.519, "c": 8.615, "beta": 102.65}, "sites": [["Zn", "2a", 0, 0, 0], ["H", "4e", 0.1827, 0.117, 0.3492], ["H", "4e", 0.2093, 0.6421, 0.5066], ["H", "4e", 0.2659, 0.5925, 0.0693], ["H", "4e", 0.3235, 0.2252, 0.7043], ["H", "4e", 0.41, 0.0988, 0.9317], ["B", "4e", 0.0201, 0.247, 0.7511], ["B", "4e", 0.0861, 0.5184, 0.2037], ["B", "4e", 0.1471, 0.2039, 0.557], ["B", "4e", 0.2825, 0.0396, 0.14], ["B", "4e", 0.3512, 0.6011, 0.897], ["B", "4e", 0.4745, 0.5987, 0.7077], ["O", "4e", 0.0106, 0.0775, 0.7678], ["O", "4e", 0.0495, 0.2133, 0.1], ["O", "4e", 0.0842, 0.6762, 0.222], ["O", "4e", 0.1309, 0.202, 0.3812], ["O", "4e", 0.1606, 0.455, 0.116], ["O", "4e", 0.1864, 0.5353, 0.5252], ["O", "4e", 0.2653, 0.2142, 0.1194], ["O", "4e", 0.2751, 0.0033, 0.3042], ["O", "4e", 0.3293, 0.6539, 0.0373], ["O", "4e", 0.3985, 0.0006, 0.1103], ["O", "4e", 0.4196, 0.1422, 0.8295], ["O", "4e", 0.4514, 0.8464, 0.3483]], "relaxed_in": "r²SCAN+rVV10", "starting_structure": "a measured one from the Crystallography Open Database", "before_relaxation": {"space_group": "P2_1/c", "cell": {"a": 11.562, "b": 8.581, "c": 8.677, "beta": 102.61}, "sites": [["Zn", "2a", 0, 0, 0], ["H", "4e", 0.1726, 0.133, 0.361], ["H", "4e", 0.201, 0.619, 0.493], ["H", "4e", 0.2822, 0.594, 0.0649], ["H", "4e", 0.3103, 0.233, 0.683], ["H", "4e", 0.4172, 0.1012, 0.911], ["B", "4e", 0.0218, 0.2497, 0.7535], ["B", "4e", 0.0848, 0.5156, 0.2047], ["B", "4e", 0.147, 0.2046, 0.5599], ["B", "4e", 0.2821, 0.0395, 0.1416], ["B", "4e", 0.3512, 0.5973, 0.8976], ["B", "4e", 0.4724, 0.596, 0.7087], ["O", "4e", 0.0118, 0.0806, 0.7706], ["O", "4e", 0.0515, 0.2113, 0.1034], ["O", "4e", 0.0814, 0.6727, 0.2213], ["O", "4e", 0.1302, 0.2005, 0.3848], ["O", "4e", 0.1601, 0.4531, 0.1195], ["O", "4e", 0.1858, 0.5353, 0.5293], ["O", "4e", 0.2643, 0.2136, 0.1195], ["O", "4e", 0.2756, 0.0048, 0.3054], ["O", "4e", 0.3314, 0.6498, 0.037], ["O", "4e", 0.3965, 0.0004, 0.111], ["O", "4e", 0.4225, 0.1394, 0.8262], ["O", "4e", 0.4498, 0.8497, 0.3487]]}}, "measured": ["The calculation began from the structure of COD 1562654 (Yang et al., Journal of Solid State Chemistry, 2013, doi:10.1016/j.jssc.2013.02.017)."], "notes_on_the_results": {"notes": ["Relaxed ZnB₁₂O₁₄(OH)₁₀: space group P2_1/c, 94 atoms in the primitive cell, 8.70 Å³ per atom, 2.39 g/cm³", "Neighbours: Zn has 6 O (2 at 2.04, 2 at 2.11 and 2 at 2.13 Å) [ZnO₆ octahedron, angles 83 to 97°]. H1 and H4 have 1 O at 1.01 Å, and face 1 O at 1.53 to 1.54 Å (O–H···O 173 to 175°). H2 has 1 O at 0.97 Å, and faces 1 O at 2.19 Å (O–H···O 155°). H3 and H5 have 1 O at 0.98 Å, and face 1 O at 1.78 to 1.79 Å (O–H···O 171 to 174°). B1, B3 and B4 have 4 O at 1.42 to 1.56 Å. B2, B5 and B6 have 3 O at 1.35 to 1.39 Å. O1 and O2 have 2 B at 1.39 to 1.46 Å (118 to 119° apart) and 1 Zn at 2.04 to 2.13 Å. O3, O5, O8, O10 and O12 have 2 B at 1.35 to 1.47 Å (119 to 122° apart). O4 and O7 have 1 H at 1.01 Å and 2 B at 1.48 to 1.56 Å (B–O–B 126 to 129°). O6 has 1 H at 0.97 Å, 1 B at 1.45 Å and 1 Zn at 2.11 Å (B–O–Zn 127°). O9 and O11 have 1 H at 0.98 Å and 1 B at 1.36 to 1.37 Å.", "The strongest bonds, judged by their lengths, form layers, and the shortest contact between those is H–O at 1.53 Å. Between atoms other than H it is O–O at 2.55 Å.", "DFT ends in this structure both from the starting structure and from a learned potential's guess.", "Formation energy: −2.094 eV per atom, from hcp Zn (space group P6_3/mmc), H₂ molecules, α-rhombohedral B (space group R-3m) and O₂ molecules.", "Magnetism: no moments survive from a start with parallel spins.", "Band gap (r²SCAN+rVV10): 6.39 eV, direct, at Γ. The valence bands are as high at the zone-boundary point k = (0.5, 0, 0), to within 0.01 eV. Here k is in the reciprocal axes of the conventional cell."]}, "run_times": {"this_calculation": ["The learned potential PET-MAD, first guess at the structure, which DFT may not use (94 atoms): 59 s on 4 vCPUs (AMD EPYC).", "r²SCAN+rVV10 single point, 2 runs (94 atoms, 12 k-points, spin-polarised): 17 to 36 s each on 16 vCPUs (AMD EPYC).", "r²SCAN+rVV10 relaxation, 4 runs (94 atoms): from 11 s (12 k-points, 3 steps) to 45 s (12 k-points, 8 steps) on 16 vCPUs (AMD EPYC), summing to 1.8 min.", "r²SCAN+rVV10 single point with band energies, 2 runs (94 atoms, 12 k-points): 16 s (bands at 21 k-points) and 46 s (bands at 60 k-points) on 16 vCPUs.", "Together these used 64 vCPU-minutes."]}}